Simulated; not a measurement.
{"formula": "PuI2F", "space_group": "R3m", "property": "electric field gradients and quadrupole couplings", "method": {"name": "r²SCAN+rVV10", "program": "dft", "known_error": "In our tests on 74 crystals, none a known magnet or with a U, 83 quadrupole couplings lay typically 10% from the measured ones, but small ones can be far off, and in four salts with nearly degenerate d orbitals Fe's Mössbauer splittings were mostly 1.6 to 3 times too large."}, "notes": ["The gradients are for atoms at rest. Vzz is the tensor's principal value of largest size. A coupling is the size of eQVzz/h, for the isotope's tabulated quadrupole moment Q (Stone, IAEA, INDC(NDS)-0833, 2021). A site's number counts its element's sites in the structure's order.", "Spin–orbit coupling is left out, which can move the gradients at and beside Pu and I. In our tests it moved some heavy elements' by next to nothing, and Bi's in Bi₂Se₃ by over half.", "The gradients are those of the magnetic state, whose order, uneven filling of the orbitals or slight distortion can give a site a gradient or an asymmetry that the structure's symmetry forbids. Where it makes a site's atoms differ, the largest is given. An NQR line leaves out the hyperfine field of that order, which would split it.", "The remaining notes are on the crystal's structure and ground state.", "A partly filled 5f shell has several states in r²SCAN, and a calculation can end in one that is up to 0.1 eV per atom above the lowest, with another gap and another ranking of the magnetic orders.", "r²SCAN puts the filled 5f levels of plutonium too high and the empty ones too low, so the real gap may be much wider than r²SCAN's, as it was by 1.5 to 2 eV in our tests of three dioxides.", "With spin–orbit coupling a gap in r²SCAN+rVV10 is usually too narrow, so it needn't be nearer the real one than the gap without.", "r²SCAN+rVV10 can choose the wrong magnetic order, or give one to a crystal that really has none."], "caution": "The crystal's structure or ground state is in some doubt; see the notes after the results.", "values": {"sites": {"Pu": {"Vzz_1e21_V_per_m2": null}, "I1": {"Vzz_1e21_V_per_m2": 7.49, "asymmetry": 0.65, "Vzz_axis": "along c", "isotope": "127I", "quadrupole_coupling_size_MHz": 125, "highest_NQR_line_MHz": 34.9}, "I2": {"Vzz_1e21_V_per_m2": 9.64, "asymmetry": 0.04, "Vzz_axis": "along c", "isotope": "127I", "quadrupole_coupling_size_MHz": 160, "highest_NQR_line_MHz": 48.1}, "F": {"Vzz_1e21_V_per_m2": -6.78, "asymmetry": 0.0}}}, "structure": {"cell": {"a": 4.196, "c": 23.385}, "sites": [["Pu", "3a", 0, 0, 0], ["I", "3a", 0, 0, 0.2399], ["I", "3a", 0, 0, 0.4268], ["F", "3a", 0, 0, 0.6661]], "relaxed_in": "r²SCAN+rVV10", "starting_structure": "a calculated one from the Alexandria database"}, "ground_state": {"method": "r²SCAN+rVV10", "program": "dft", "energy_above_hull_meV_per_atom": 0, "magnetic_order": "ferromagnetic", "kind_of_order_is_decided_in_this_method": false}, "notes_on_the_results": {"notes": ["In 10²¹ V/m², Vzz comes out as +14.2 (asymmetry 0.73) at Pu. That isn't given as a value, since the f shell may be partly filled, and this calculation can't be relied on for which of its orbitals are filled.", "By Löwdin's projections, I1's p orbital along the axis of Vzz holds 1.71 electrons, and the two across it 1.73 each on average; I2's p orbital along the axis of Vzz holds 1.70 electrons, and the two across it 1.74 each on average. These counts move charge from anions to cations, so they compare only between sites with like neighbours, and to about 0.03 electron. In our tests an imbalance of under 0.2 electron followed the gradient poorly.", "The remaining notes are on the crystal's structure and ground state.", "The ground state's moments on plutonium are the spins alone, without the orbital moments that spin–orbit coupling brings. The real moments on plutonium, and their order, may be quite different, or they may vanish.", "The magnetic order is undecided, since the lowest states are too close to rank with confidence.", "A distortion to a lower symmetry strains the crystal by up to 0.3% and shifts atoms by up to 0.02 Å, which is averaged out in the structure that is given."]}, "run_times": {"this_property": ["r²SCAN+rVV10 single point with electric field gradients (4 atoms, 324 k-points, spin-polarised): 3.8 min on 4 vCPUs (Intel Xeon).", "r²SCAN+rVV10 single point (4 atoms, 324 k-points, spin-polarised): 3.8 min on 4 vCPUs (Intel Xeon).", "Together these used 30 vCPU-minutes."]}}